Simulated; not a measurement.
{"formula": "Nd3NbO7", "space_group": "Pnma", "property": "lattice thermal conductivity", "of": {"temperature_K": 300}, "method": {"name": "the phonons' Boltzmann equation with three-phonon, four-phonon and isotope scattering, and wave-like tunnelling between branches, on forces from r²SCAN", "program": "Our DFT code, phono3py 4.13 and FourPhonon 1.3, with our own scripts for the force constants", "known_error": "In our test of r²SCAN near 300 K on 44 crystals that are bonded in three dimensions, it lay typically 13% above single crystals' measured values and 50% above polycrystals', and one in ten was off by a factor of 2."}, "notes": ["The crystal is taken as perfectly ordered, and any mixing of its elements on one kind of site, as in a solid solution, would usually lower the conductivity, and greatly if their masses differ widely.", "The conductivity is a mean over directions, for the perfect lattice as it is at 0 K, whether or not that survives to this temperature.", "The force constants were fitted to the forces in 36 randomly displaced supercells, with Born charges found by perturbation theory in our DFT code with r²SCAN.", "The strongest bonds set the cubic forces' share, which says little of a loosely held atom.", "The carriers' medians are weighted by the heat that each mode carries, and that of the free path needn't be the product of the other two. These medians follow whichever modes still carry the heat, so more scattering can raise them.", "Branches are counted from the lowest at each wavevector.", "The phonons' mesh has 125 wavevectors, and a listed mode's share of the heat is that of all its equivalent wavevectors together. The modes nearest Γ also stand for the longer waves that the mesh misses, so their shares, and those of the lowest frequencies, depend on the mesh.", "Tunnelling between branches is in the conductivity, and is left out of the shares of the heat and of the medians.", "The 4f levels of Nd, which scatter phonons and hold heat in a real crystal, are left out.", "An element's sites are numbered in the order in which the structure lists them.", "Wavevectors q are in the reciprocal axes of the conventional cell.", "Our tests of these vibrations against measurement had no crystal with a partly filled 4f shell in the core.", "The remaining notes are on the crystal's structure and ground state.", "Nd is calculated as trivalent, with its 4f electrons held in the core, so their moment and levels are left out. Its PAW file is pslibrary's, regenerated with an added f projector that was set by agreement with VASP.", "The gap in r²SCAN is usually too narrow, but the 4f levels that are left out, above all Pr's and Tb's, can really lie inside a wide gap, and make the real one narrower still."], "structure": {"cell": {"a": 7.61, "b": 10.947, "c": 7.678}, "sites": [["Nd", "4c", 0.0125, 0.25, 0.2069], ["Nd", "8d", 0.2497, 0.5246, 0.046], ["Nb", "4c", 0.0038, 0.25, 0.7468], ["O", "4c", 0.2465, 0.25, 0.671], ["O", "8d", 0.0365, 0.1275, 0.9474], ["O", "8d", 0.0435, 0.615, 0.4064], ["O", "8d", 0.2438, 0.6176, 0.7723]], "relaxed_in": "r²SCAN", "starting_structure": "a calculated one from the Materials Project"}, "values": {"conductivity_W_per_m_K": 2.6, "conductivity_by_axis_W_per_m_K": {"a": 3.0, "b": 2.5, "c": 2.2}, "isotopically_pure_conductivity_W_per_m_K": 2.6, "conductivity_in_100_nm_grains_W_per_m_K": 2.1, "conductivity_by_axis_within_one_100_nm_grain_W_per_m_K": {"a": 2.4, "b": 2.0, "c": 1.8}, "frequency_below_which_heat_is_carried_in_100_nm_grains_cm-1": {"50%": 72, "90%": 271}, "percent_of_heat_by_the_lowest_three_branches_in_100_nm_grains": 33, "lattice_thermal_diffusivity_mm2_per_s": 1.1, "isochoric_heat_capacity_MJ_per_m3_K": 2.3, "heat_carriers": {"median_free_path_nm": 13, "median_speed_km_per_s": 2.5, "median_lifetime_ps": 5.6, "percent_of_heat_capacity_that_carries_half_the_heat": 0.67}, "frequency_below_which_heat_is_carried_cm-1": {"50%": 53, "90%": 205}, "percent_of_heat_by_frequency_cm-1": {"0 to 50": 42, "50 to 100": 31, "100 to 150": 9, "150 to 200": 8, "200 to 250": 2, "250 to 300": 2, "300 to 350": 2, "over 350": 5}, "percent_of_heat_by_branch": {"1": 19, "2": 16, "3": 9, "4": 14, "5": 1, "6": 2, "7 to 132": 39}, "modes_that_carry_the_most_heat": [{"branch": 1, "at": "q = (0, 0, 1/5)", "equivalent_wavevectors": 2, "frequency_cm-1": 26, "speed_km_per_s": 2.9, "lifetime_ps": 56, "percent_of_heat": 5.2}, {"branch": 2, "at": "q = (0, 1/5, 0)", "equivalent_wavevectors": 2, "frequency_cm-1": 24, "speed_km_per_s": 3.8, "lifetime_ps": 43, "percent_of_heat": 4.1}, {"branch": 3, "at": "q = (0, 1/5, 0)", "equivalent_wavevectors": 2, "frequency_cm-1": 38, "speed_km_per_s": 6.2, "lifetime_ps": 15, "percent_of_heat": 3.9}, {"branch": 2, "at": "q = (1/5, 0, 0)", "equivalent_wavevectors": 2, "frequency_cm-1": 34, "speed_km_per_s": 3.7, "lifetime_ps": 23, "percent_of_heat": 3.6}, {"branch": 1, "at": "q = (1/5, 0, 0)", "equivalent_wavevectors": 2, "frequency_cm-1": 26, "speed_km_per_s": 2.8, "lifetime_ps": 40, "percent_of_heat": 3.6}, {"branch": 2, "at": "q = (1/5, 1/5, 0)", "equivalent_wavevectors": 4, "frequency_cm-1": 33, "speed_km_per_s": 2.9, "lifetime_ps": 24, "percent_of_heat": 3.6}, {"branch": 4, "at": "q = (1/5, 0, 0)", "equivalent_wavevectors": 2, "frequency_cm-1": 50, "speed_km_per_s": 5.0, "lifetime_ps": 12, "percent_of_heat": 3.5}, {"branch": 4, "at": "q = (1/5, 1/5, 0)", "equivalent_wavevectors": 4, "frequency_cm-1": 65, "speed_km_per_s": 4.9, "lifetime_ps": 7.1, "percent_of_heat": 3.0}], "heat_capacity_weighted_anharmonic_linewidth_percent_of_frequency": 3.3, "cubic_forces_at_classical_thermal_displacements_percent_of_harmonic": 15, "four_phonon_percent_of_heat_carrying_phonons_scattering": 12, "tunnelling_percent_of_conductivity": 25}, "ground_state": {"method": "r²SCAN", "program": "our DFT code", "energy_above_hull_meV_per_atom": 0, "magnetic_order_without_4f_moments": "none"}, "notes_on_the_results": {"notes": ["The conductivity would be 12% higher without four-phonon scattering, and unchanged in the relaxation-time approximation.", "Our own correction for the longest sound waves, which phono3py's mesh samples poorly, gives 12% of the conductivity.", "The grains' walls are taken to scatter every phonon. The conductivity in grains includes 0.63 W/(m K) of tunnelling, which was calculated again with the walls' scattering added to the modes' widths. The values by axis within one grain include tunnelling.", "Tunnelling isn't calculated again for the mean values without four-phonon scattering and with one isotope of each element, but is held at 0.63 W/(m K).", "By the fitted force constants, the lowest optical mode at Γ is 35 cm⁻¹, with 54% of its kinetic energy on O (39% on O3) and 45% on Nd (31% on Nd2 and 14% on Nd1); and the lowest mode of the waves that double the cell, at q = (1/2, 1/2, 1/2), is 41 cm⁻¹, moving the atoms mostly along c, with 62% of its kinetic energy on Nd (48% on Nd1 and 13% on Nd2), 24% on O (14% on O3) and 14% on Nb. Under 40 cm⁻¹ the fit can be off by tens of cm⁻¹, and can hide a weak instability. A mode can be low because its atoms are heavy, so these shares needn't show which atom is held most loosely.", "A separate calculation of its harmonic spectrum, by frozen waves, found no imaginary mode at its own wavevectors."]}, "run_times": {"this_property": ["Drawing of randomly displaced supercells: 3 s on 4 vCPUs (AMD EPYC).", "Our DFT code, r²SCAN single point, 40 runs: from 16 s (220 atoms, 1 k-point) to 3.5 min (220 atoms, 4 k-points) on 16 vCPUs, summing to 40 min.", "Our DFT code, r²SCAN DFPT permittivity and Born charges with their ground state (44 atoms, 3×3×3 k-mesh, 4×4×4 k-mesh for the field's response in a reduced basis): 10 min on 16 vCPUs (Intel Xeon).", "phono3py and FourPhonon, phonon Boltzmann transport with three-phonon scattering and randomly sampled four-phonon processes, after a fit of force constants to given forces (44 atoms, 125 three-phonon q-points): 24 min on 16 vCPUs (AMD EPYC).", "Together these used 20 vCPU-hours."]}}